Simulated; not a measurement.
{"formula": "HAsTeO5", "space_group": "P2_1/c", "property": "relaxed structure and formation energy", "method": {"name": "r²SCAN+rVV10", "program": "dft", "known_error": "On layered crystals in our tests, it missed measured formation enthalpies by 0.08 eV per atom and volumes by 1.9% on average. Its competing phases and elements may have used any of our builds. Put on one zero, their energies agreed within 0.13 meV per atom in nine of ten, but about one magnetic run in fifty ended in another state."}, "notes": ["A learned potential took the relaxation's first steps, and DFT finished it. No distortion of lower symmetry was looked for, except any that an order of spins or orbitals brings, so the crystal may be unstable against one.", "The values with spin–orbit coupling rest on a further run, with no atom moved. All the others leave it out.", "The hull is built from a list of measured and predicted phases of these elements, in the same method. Most of those were relaxed by a learned potential and then loosely by DFT, which in a few left the potential's cell as it was.", "A label such as O1 counts that element's sites, in the structure's order.", "The relaxed crystal is itself among the listed phases, one from the Materials Project.", "The gap in r²SCAN+rVV10 is typically 20 to 30% too narrow, by our tests."], "caution": "Some of these results are doubtful; see the notes after them.", "structure": {"cell": {"a": 6.237, "b": 4.695, "c": 13.865, "beta": 93.67}, "sites": [["H", "4e", 0.2519, 0.1035, 0.4442], ["As", "4e", 0.1462, 0.6644, 0.3863], ["Te", "4e", 0.3574, 0.6498, 0.6763], ["O", "4e", 0.1065, 0.0723, 0.0937], ["O", "4e", 0.1364, 0.6719, 0.7751], ["O", "4e", 0.2349, 0.5937, 0.9716], ["O", "4e", 0.3155, 0.1123, 0.8964], ["O", "4e", 0.4327, 0.229, 0.2116]], "relaxed_in": "r²SCAN+rVV10", "before_relaxation": {"source": "a calculated one from the Materials Project", "space_group": "P2_1/c", "cell": {"a": 6.393, "b": 4.799, "c": 14.397, "beta": 94.05}, "sites": [["H", "4e", 0.248, 0.0883, 0.4416], ["As", "4e", 0.1505, 0.6524, 0.3836], ["Te", "4e", 0.3566, 0.6464, 0.6783], ["O", "4e", 0.1027, 0.0636, 0.0987], ["O", "4e", 0.1414, 0.681, 0.7747], ["O", "4e", 0.2331, 0.6059, 0.9687], ["O", "4e", 0.32, 0.1223, 0.8965], ["O", "4e", 0.4303, 0.2283, 0.2133]]}}, "values": {"formation_energy_eV_per_atom": -1.194, "energy_above_hull_meV_per_atom": 0, "cohesive_energy_eV_per_atom": 3.96, "band_gap_eV": 3.97, "gap_is_direct": false, "least_direct_gap_eV": 4.02, "density_g_per_cm3": 4.65, "volume_Å3_per_atom": 12.66, "magnetic_order": "none", "formation_energy_with_spin_orbit_eV_per_atom": -1.185, "band_gap_with_spin_orbit_eV": 3.92, "least_direct_gap_with_spin_orbit_eV": 3.96, "dimensions_of_bonding": 2, "is_polar": false, "nearest_neighbours_Å": {"H–O": 1.01, "As–O": 1.67, "Te–O": 1.9}, "neighbours": {"H": "1 O at 1.01 Å, facing 1 O at 1.55 Å (O–H···O 170°)", "As": "4 O (2 at 1.67, 1 at 1.71 and 1 at 1.72 Å) [AsO₄ tetrahedron, angles 107 to 114°]", "Te": "5 O at 1.90 to 2.34 Å", "O1 and O2": "1 As at 1.67 to 1.72 Å and 1 Te at 2.01 to 2.15 Å (As–O–Te 130 to 134°)", "O3": "1 H at 1.01 Å and 1 As at 1.71 Å", "O4": "1 H at 1.55 Å (bonded to another atom), 1 As at 1.67 Å and 1 Te at 2.34 Å (As–O–Te 126°)", "O5": "2 Te at 1.90 and 2.05 Å (126° apart)"}, "lowest_mixture_of_other_formulas": [{"formula": "As2Te3O11", "space_group": "P-1", "share_of_atoms": 0.667, "formation_energy_eV_per_atom": -1.201, "structure_is_from": "the Materials Project"}, {"formula": "H5As3O10", "space_group": "P-1", "share_of_atoms": 0.25, "formation_energy_eV_per_atom": -1.202, "structure_is_from": "the Materials Project"}, {"formula": "H2O", "space_group": "R-3", "share_of_atoms": 0.083, "formation_energy_eV_per_atom": -1.067, "structure_is_from": "the Materials Project"}], "energy_above_that_mixture_meV_per_atom": -3}, "notes_on_the_results": {"notes": ["Through its 4 O, As shares corners with 3 Te. Through its 5 O, Te shares corners with 3 As and 2 Te (Te–O–Te 126°).", "The strongest bonds, judged by their lengths, form layers, and the shortest contact between those is H–O at 2.77 Å. Between atoms other than H it is O–O at 2.92 Å.", "The formation energy is relative to H₂ molecules, grey As, trigonal Te and O₂ molecules.", "Learned potentials relaxed some other structures of this formula and put them higher, and DFT didn't calculate them, so one may still be lower.", "No moments survive from a start with parallel spins.", "The band gap is indirect, from Γ to the zone-boundary point k = (0.5, 0, 0). The least direct gap lies at Γ. Here k is in the reciprocal axes of the conventional cell."]}, "run_times": {"relaxation_and_ground_state": ["The learned potential PET-MAD, first guess at the structure, which DFT may not use (32 atoms): 15 s on 4 vCPUs (AMD EPYC).", "r²SCAN+rVV10 single point (32 atoms, 24 k-points, spin-polarised): 10 s on 16 vCPUs (AMD EPYC).", "r²SCAN+rVV10 single point (32 atoms, 18 k-points): 13 s on 4 vCPUs (AMD EPYC).", "r²SCAN+rVV10 relaxation, 2 runs (32 atoms): 20 s (24 k-points, 12 steps) and 22 s (100 k-points, 2 steps) on 16 vCPUs (AMD EPYC).", "r²SCAN+rVV10 single point with band energies, 2 runs (32 atoms, 24 k-points): 10 s (bands at 20 k-points) and 21 s (bands at 68 k-points) on 16 vCPUs (AMD EPYC).", "r²SCAN+rVV10+SOC single point with band energies (32 atoms, 18 k-points, bands at 12 k-points): 33 s on 16 vCPUs (AMD EPYC).", "Together these used 33 vCPU-minutes."]}}